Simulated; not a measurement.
{"formula": "Ba2ZnSnN", "space_group": "P2_1/m", "property": "magnetic ground state among collinear orders", "method": {"name": "r²SCAN+rVV10", "program": "dft", "known_error": "On metals with no moment on V to Ni or in an f shell in our tests, it told rightly whether a magnet has a net moment or is an antiferromagnet in 4 of 7, gave moments to 7 of 18 that have no magnetic order, and made weak magnets' moments several times too large. Its competing phases and elements may have used any of our builds. Put on one zero, their energies agreed within 0.13 meV per atom in nine of ten, but about one magnetic run in fifty ended in another state."}, "notes": ["The moments are spins alone, and a site's is that within a sphere whose radius is about 0.4 of its atom's shortest bond.", "The values with spin–orbit coupling rest on a further run, with no atom moved and the spins started along c. All the others leave it out."], "caution": "Some of these results are doubtful; see the notes after them.", "values": {"magnetic_order": "ferromagnetic", "kind_of_order_is_decided_in_this_method": false, "net_moment_μB_per_formula_unit": 0.36, "magnetisation_T": 0.029, "site_moments_μB": {"Sn": 0.07, "N": 0.03}, "spin_polarisation_at_fermi_level_percent": -64, "with_spin_orbit": {"net_spin_moment_μB_per_formula_unit": 0.12}, "without_it_on_the_same_k_points": {"net_spin_moment_μB_per_formula_unit": 0.13}, "list_of_orders": [{"order": "parallel spins", "energy_meV_per_magnetic_atom": 0}, {"order": "no moments", "energy_meV_per_magnetic_atom": 14.2}]}, "structure": {"cell": {"a": 7.638, "b": 4.091, "c": 9.766, "beta": 109.29}, "sites": [["Ba", "2e", 0.1848, 0.25, 0.3666], ["Ba", "2e", 0.1973, 0.25, 0.9684], ["Zn", "2e", 0.5643, 0.25, 0.7626], ["Sn", "2e", 0.6733, 0.25, 0.3015], ["N", "2e", 0.8285, 0.25, 0.8342]], "relaxed_in": "r²SCAN+rVV10", "starting_structure": "a calculated one from the Alexandria database"}, "ground_state": {"method": "r²SCAN+rVV10", "program": "dft", "energy_above_hull_meV_per_atom": 41}, "notes_on_the_results": {"notes": ["By their coarse meshes of k-points, the list's energies can be several meV off.", "The polarisation is averaged over about 0.1 eV, and is negative since it favours the minority spin.", "The magnetic order is undecided, since a rougher run with opposed spins, which are slight within the atomic spheres, ended near or below parallel spins and wasn't followed up. The values are for the lowest of the other states. DFT often gives a metal weak moments that the real one lacks, so this one's may not be real.", "No state is clearly lower than this one, of those found from seven collinear starts. The list's distances and energies, per Sn, are from rougher runs with fewer k-points, on the structure relaxed from parallel spins. With the full k-points, and relaxed only where that promised a gain, the best other state lies 10.0 meV per Sn higher. Most of the moment lies outside the spheres of the atoms that count as magnetic, so these energies aren't couplings between those atoms' spins. One rougher run, whose opposed spins are slight within the atomic spheres, ended 0.5 meV per Sn above parallel spins, and isn't counted among the other states. So parallel spins may lead by less or not at all.", "Its states at the Fermi level have no value with spin–orbit coupling, since the ground state and the further runs with it and without it don't all have the same net moment, which may or may not be the coupling's doing."]}}